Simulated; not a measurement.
{"material": "amorphous SiO₂/largely crystalline HfO₂ with an oxide layer of 75% Tl and 25% Ti", "family": "dipole layers between amorphous silica and largely crystalline hafnia", "design": {"dopant": "Tl", "codopant": "Ti", "share": 25}, "added_cations_1e14_per_cm2": {"Ti": 1.81, "Tl": 5.44}, "method": "Learned potentials made this structure. NEP89 quenched the two films, and PET-MAD relaxed them, and then, with every mass set to 25 u, melted the middle of the stack at 5000 K, held it at 3200 K for 4.5 ps, cooled it to 1400 K in 9 ps and then to 100 K, and relaxed it. r²SCAN at 500 eV (PAW, Γ point, dipole correction) then relaxed it for up to 12 steps, towards 0.12 eV/Å. Atoms tagged 0 stayed where the potentials put them, and those tagged 2 moved as one body. The undoped stacks' and crystalline oxides' values were calculated beforehand in the DFT code, with the same PAW files. A threshold shift is the vacuum step of a blank, which is the same stack with a layer of HfO₂, less this stack's.", "check_against_measurements": "This method missed its check: for six elements, differences between mean shifts were 0.32 V off, where 0.25 was allowed and predicting no change gives 0.44. That supports a large change's direction, and not its size. The other quantities are unchecked. Measured with Ti alone, in other stacks: about +0.25 V for 1 nm of its oxide (Maeng et al., Applied Physics Letters 96, 082905, 2010). No measured shift was compared for Tl.", "limits": "There is no silicon channel, gate metal or fixed charge, and the layer was put at the interface by hand. The potentials have no explicit long-range electrostatics. PET-MAD's energies favour large dipoles more than r²SCAN's do, so it probably exaggerates differences between layers. The slab's free faces can set its gap. The melt's height is fixed by an assumed volume for each oxide, which the added thickness mostly repeats.", "note": "This is one small glass. Its step scatters from glass to glass by 0.6 to 1.2 V, depending on the layer, so only the mean of many is a prediction. A state's shares are as the DFT code divides it among the atoms, and another division would give other shares.", "zero_of_the_shifts": "The blank only adds HfO₂ to HfO₂, which should shift nothing, yet its vacuum step lies 0.26 ± 0.05 V from that of the stack with no layer, for an unknown cause. So the zero of these shifts is unsure by about that much, and those from the blank were mostly more negative than the measured ones.", "threshold_shift_of_all_cells_V": {"mean": -0.962, "standard_error": 0.072, "cells": 125, "mean_from_the_stack_with_no_layer": -0.69}, "r2SCAN": {"vacuum_step_hafnia_less_silica_eV": -0.969, "slab_gap_eV": 3.293, "highest_filled_state_shares": {"O": 0.77, "Si": 0.01, "Hf": 0.03, "Tl": 0.19, "Ti": 0.0}, "lowest_empty_state_shares": {"O": 0.29, "Si": 0.01, "Hf": 0.1, "Tl": 0.52, "Ti": 0.09}, "threshold_shift_V": -0.602, "largest_force_left_eV_per_angstrom": 0.076, "dopants": {"Ti": {"effective_coordination_number": 4.28, "oxygen_bond_angstrom": 1.858, "share_of_its_oxygens_on_Si": 0.25, "share_of_its_oxygens_on_Hf": 0.5}, "Tl": {"effective_coordination_number": 2.71, "oxygen_bond_angstrom": 2.575, "share_of_its_oxygens_on_Si": 0.54, "share_of_its_oxygens_on_Hf": 0.46}}, "Si_O_Si_bridges": 45, "oxygens_on_one_Si": 6, "O_O_bonds": 0}, "structure_from_the_learned_potentials": {"cell_angstrom": [10.5, 10.5, 29.0], "elements": "O Si Si O O Si Si O O Si O O O O O O Si Si O O O O O Si O O O O O Si O O Si Si Si O O O O O Si O Si O O Si O Si O O O O O O Si Si Si O Si O Si O O O O O Si Si Si O O O O O O O Hf O O Hf Hf O Hf O Hf O O Hf O O O Hf O O Hf O Hf O O Hf O O O O Hf O O O Hf Hf O O O Hf O Hf O Hf O O O Hf O Hf O Hf O O O Hf O O Hf O O Hf O Hf O O O Hf O O O Tl O Tl O Tl O Tl Tl O Ti Ti O O Tl", "tags": "011101101001001000001100111100000101100011010011010001100011010011011000122121121211212112122221111211222212211222212111211221121211122122112122111111111111111", "positions_angstrom": [[3.617, 1.126, 7.317], [0.805, 0.545, 12.644], [8.469, 0.918, 11.869], [9.157, 1.354, 10.441], [2.63, 7.328, 5.49], [6.967, 5.673, 11.716], [3.222, 1.388, 11.4], [6.095, 4.151, 5.728], [7.196, 6.404, 13.136], [1.507, 3.139, 6.113], [9.418, 0.23, 5.944], [2.065, 8.294, 9.961], [2.141, 4.634, 5.874], [0.182, 6.115, 5.936], [6.234, 2.787, 10.015], [10.441, 2.784, 5.781], [6.279, 2.517, 5.918], [1.749, 6.162, 6.266], [7.219, 9.412, 6.796], [8.988, 1.961, 7.867], [2.195, 9.95, 16.324], [2.676, 5.9, 16.145], [2.459, 2.173, 5.217], [8.832, 9.543, 6.897], [6.383, 4.228, 12.174], [5.637, 8.653, 11.018], [8.093, 8.088, 10.083], [2.787, 2.039, 15.743], [9.32, 8.074, 6.501], [2.61, 7.685, 8.586], [4.846, 8.746, 6.257], [6.202, 2.205, 7.517], [6.778, 5.261, 6.718], [7.103, 9.307, 10.519], [9.443, 6.507, 6.872], [0.651, 9.722, 11.715], [7.177, 1.836, 12.273], [1.699, 2.822, 7.708], [9.465, 6.393, 8.504], [7.808, 2.2, 5.466], [1.206, 8.206, 11.355], [5.773, 6.168, 10.687], [3.26, 8.761, 6.034], [2.005, 7.579, 12.577], [5.09, 1.649, 5.201], [9.194, 1.832, 6.242], [2.967, 1.65, 9.812], [1.697, 0.836, 15.606], [9.324, 9.931, 8.396], [8.355, 5.632, 10.841], [3.969, 6.852, 8.9], [2.619, 8.9, 7.512], [6.53, 4.688, 8.218], [10.435, 7.237, 10.91], [6.012, 2.769, 11.605], [3.077, 2.262, 8.344], [6.088, 8.315, 7.163], [6.265, 6.781, 6.673], [9.128, 6.855, 10.042], [9.725, 1.053, 12.916], [3.602, 1.123, 5.686], [4.456, 2.414, 11.925], [8.343, 5.433, 6.373], [1.749, 6.509, 7.874], [7.178, 0.116, 9.493], [7.844, 9.918, 11.862], [5.746, 3.326, 8.595], [8.633, 0.793, 9.01], [5.201, 7.448, 9.903], [5.972, 8.356, 8.796], [3.092, 10.142, 5.184], [4.138, 3.494, 8.444], [6.445, 7.999, 18.086], [0.211, 7.915, 21.793], [0.26, 9.666, 23.748], [0.188, 1.444, 15.931], [1.626, 9.665, 22.273], [4.029, 9.893, 19.574], [1.635, 0.906, 18.344], [6.875, 2.658, 22.291], [0.041, 7.675, 19.689], [5.463, 0.913, 21.803], [7.928, 2.564, 18.418], [1.345, 2.721, 20.236], [9.466, 4.409, 23.383], [9.364, 2.708, 19.854], [8.318, 9.662, 23.813], [0.142, 4.281, 19.592], [9.507, 3.847, 17.658], [7.986, 4.408, 22.004], [9.05, 0.546, 18.614], [6.875, 6.159, 22.291], [3.061, 9.663, 23.807], [8.32, 6.162, 23.813], [1.626, 2.664, 22.27], [6.593, 6.303, 20.071], [5.132, 7.913, 19.654], [4.095, 6.14, 19.892], [1.483, 4.474, 18.107], [6.878, 9.66, 22.287], [1.052, 9.567, 20.059], [6.395, 0.92, 18.137], [5.505, 2.658, 23.764], [5.459, 4.408, 21.805], [1.624, 6.165, 22.273], [2.741, 7.915, 21.989], [9.38, 5.928, 19.488], [7.989, 7.91, 22.0], [9.465, 7.911, 23.383], [5.216, 4.374, 19.55], [8.936, 8.239, 18.623], [5.46, 7.904, 21.804], [8.319, 2.658, 23.816], [9.467, 0.912, 23.382], [5.505, 6.156, 23.764], [2.393, 9.553, 18.304], [0.209, 4.413, 21.791], [5.15, 1.09, 19.768], [1.242, 7.799, 18.098], [3.773, 7.94, 18.103], [0.262, 2.664, 23.748], [2.489, 3.934, 16.51], [4.124, 2.683, 19.623], [4.208, 4.412, 23.385], [5.504, 9.66, 23.754], [2.76, 6.205, 18.327], [1.392, 6.128, 20.105], [2.743, 0.912, 21.987], [8.129, 2.128, 16.383], [4.208, 7.911, 23.385], [6.886, 4.387, 18.29], [6.631, 9.629, 20.183], [0.25, 1.085, 19.686], [2.739, 4.417, 21.989], [0.261, 6.162, 23.749], [7.55, 9.71, 18.468], [0.214, 0.918, 21.791], [4.209, 0.911, 23.384], [1.457, 0.202, 14.082], [6.647, 2.609, 20.151], [7.992, 0.911, 21.996], [7.75, 6.327, 18.309], [3.062, 2.663, 23.8], [3.062, 6.165, 23.804], [0.806, 3.977, 15.394], [4.052, 8.965, 13.412], [3.583, 10.415, 11.775], [8.918, 10.425, 15.636], [7.928, 6.339, 16.312], [1.018, 7.562, 15.204], [1.719, 1.767, 12.037], [0.272, 4.723, 12.954], [5.837, 2.158, 15.238], [5.883, 4.651, 15.11], [7.406, 5.444, 14.817], [9.695, 3.217, 15.951], [8.737, 4.162, 14.628], [4.068, 4.612, 17.847], [3.982, 5.572, 13.774]]}, "structure_after_r2SCAN": {"cell_angstrom": [10.5, 10.5, 29.0], "elements": "O Si Si O O Si Si O O Si O O O O O O Si Si O O O O O Si O O O O O Si O O Si Si Si O O O O O Si O Si O O Si O Si O O O O O O Si Si Si O Si O Si O O O O O Si Si Si O O O O O O O Hf O O Hf Hf O Hf O Hf O O Hf O O O Hf O O Hf O Hf O O Hf O O O O Hf O O O Hf Hf O O O Hf O Hf O Hf O O O Hf O Hf O Hf O O O Hf O O Hf O O Hf O Hf O O O Hf O O O Tl O Tl O Tl O Tl Tl O Ti Ti O O Tl", "tags": "011101101001001000001100111100000101100011010011010001100011010011011000122121121211212112122221111211222212211222212111211221121211122122112122111111111111111", "positions_angstrom": [[3.617, 1.126, 7.317], [0.726, 0.484, 12.558], [8.41, 0.903, 11.836], [9.095, 1.38, 10.421], [2.63, 7.328, 5.49], [6.905, 5.641, 11.689], [3.169, 1.341, 11.379], [6.095, 4.151, 5.728], [7.093, 6.345, 13.122], [1.507, 3.139, 6.113], [9.418, 0.23, 5.944], [2.037, 8.259, 9.954], [2.141, 4.634, 5.874], [0.182, 6.115, 5.936], [6.204, 2.75, 10.004], [10.441, 2.784, 5.781], [6.279, 2.517, 5.918], [1.749, 6.162, 6.266], [7.219, 9.412, 6.796], [8.988, 1.961, 7.867], [1.836, 9.595, 16.195], [2.248, 5.596, 15.956], [2.459, 2.173, 5.217], [8.832, 9.543, 6.897], [6.342, 4.185, 12.134], [5.618, 8.636, 11.013], [8.076, 8.065, 10.057], [2.481, 1.704, 15.747], [9.32, 8.074, 6.501], [2.61, 7.685, 8.586], [4.846, 8.746, 6.257], [6.202, 2.205, 7.517], [6.778, 5.261, 6.718], [7.08, 9.28, 10.486], [9.443, 6.507, 6.872], [0.537, 9.719, 11.564], [7.107, 1.783, 12.258], [1.699, 2.822, 7.708], [9.465, 6.393, 8.504], [7.808, 2.2, 5.466], [1.141, 8.199, 11.323], [5.732, 6.138, 10.652], [3.26, 8.761, 6.034], [1.92, 7.648, 12.591], [5.09, 1.649, 5.201], [9.194, 1.832, 6.242], [2.928, 1.645, 9.801], [1.385, 0.521, 15.539], [9.324, 9.931, 8.396], [8.299, 5.607, 10.824], [3.969, 6.852, 8.9], [2.619, 8.9, 7.512], [6.53, 4.688, 8.218], [10.401, 7.192, 10.908], [5.958, 2.728, 11.589], [3.077, 2.262, 8.344], [6.088, 8.315, 7.163], [6.265, 6.781, 6.673], [9.097, 6.822, 10.043], [9.677, 1.058, 12.858], [3.602, 1.123, 5.686], [4.407, 2.355, 11.908], [8.343, 5.433, 6.373], [1.749, 6.509, 7.874], [7.157, 0.094, 9.465], [7.833, 9.889, 11.824], [5.746, 3.326, 8.595], [8.608, 0.787, 8.995], [5.192, 7.444, 9.898], [5.972, 8.356, 8.796], [3.092, 10.142, 5.184], [4.138, 3.494, 8.444], [5.943, 7.662, 17.887], [-0.333, 7.58, 21.604], [-0.285, 9.331, 23.559], [-0.158, 1.072, 15.784], [1.081, 9.329, 22.084], [3.531, 9.565, 19.414], [1.106, 0.543, 18.157], [6.33, 2.322, 22.102], [-0.459, 7.334, 19.505], [4.919, 0.577, 21.614], [7.462, 2.226, 18.205], [0.832, 2.374, 20.037], [8.922, 4.074, 23.194], [8.852, 2.382, 19.661], [7.774, 9.327, 23.624], [-0.331, 3.935, 19.387], [9.108, 3.447, 17.457], [7.441, 4.072, 21.816], [8.533, 0.208, 18.424], [6.33, 5.824, 22.102], [2.517, 9.327, 23.618], [7.776, 5.827, 23.624], [1.081, 2.328, 22.081], [6.088, 5.968, 19.894], [4.637, 7.579, 19.472], [3.599, 5.801, 19.721], [1.034, 4.157, 17.912], [6.333, 9.324, 22.098], [0.541, 9.229, 19.891], [5.902, 0.603, 17.918], [4.96, 2.323, 23.575], [4.914, 4.072, 21.616], [1.08, 5.829, 22.084], [2.196, 7.58, 21.8], [8.906, 5.582, 19.27], [7.445, 7.574, 21.811], [8.92, 7.576, 23.194], [4.751, 4.045, 19.36], [8.412, 7.928, 18.522], [4.916, 7.568, 21.615], [7.775, 2.322, 23.628], [8.922, 0.576, 23.193], [4.961, 5.821, 23.575], [1.904, 9.208, 18.171], [-0.335, 4.078, 21.602], [4.656, 0.774, 19.565], [0.747, 7.464, 17.92], [3.286, 7.606, 17.938], [-0.283, 2.329, 23.56], [2.083, 3.619, 16.35], [3.632, 2.365, 19.428], [3.663, 4.077, 23.196], [4.96, 9.325, 23.565], [2.278, 5.882, 18.167], [0.889, 5.785, 19.924], [2.198, 0.577, 21.798], [7.736, 1.757, 16.159], [3.663, 7.576, 23.196], [6.446, 4.062, 18.104], [6.116, 9.308, 19.985], [-0.273, 0.742, 19.5], [2.194, 4.081, 21.8], [-0.284, 5.827, 23.56], [7.022, 9.379, 18.27], [-0.331, 0.582, 21.602], [3.665, 0.576, 23.195], [1.336, 0.014, 13.962], [6.147, 2.27, 19.951], [7.447, 0.575, 21.808], [7.278, 6.018, 18.147], [2.518, 2.328, 23.611], [2.518, 5.83, 23.615], [0.453, 3.566, 15.183], [3.904, 8.974, 13.472], [3.49, 10.356, 11.729], [8.593, 10.034, 15.521], [7.661, 6.053, 16.192], [0.649, 7.267, 14.976], [1.666, 1.721, 12.021], [-0.001, 4.185, 12.783], [5.435, 1.956, 15.068], [5.605, 4.461, 14.964], [7.163, 5.186, 14.681], [9.315, 2.83, 15.758], [8.425, 3.847, 14.45], [3.639, 4.312, 17.658], [3.727, 5.599, 13.79]]}, "run_times": ["melt and quench of 2 cells with the learned potential PET-MAD, 64 runs (159 atoms): 1,997 to 5,311 s each on 4 vCPUs (AMD EPYC, Intel Xeon).", "r²SCAN relaxation, 125 runs (159 atoms): 112 to 1,273 s each on 16 vCPUs (AMD EPYC, Intel Xeon).", "HSE06 single point, 4 runs (159 atoms): 459 to 720 s each on 16 vCPUs (AMD EPYC)."]}